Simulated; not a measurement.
{"formula": "Cu2P8Se3Br2", "space_group": "Pbcm", "property": "effective masses", "method": {"name": "r²SCAN+rVV10 without spin–orbit coupling or phonons, as the bare bands' conductivity masses, averaged over each edge's carriers at 300 K", "program": "The DFT code and BoltzTraP2 26.3.1", "known_error": "In our tests against HSE06 with spin–orbit coupling, r²SCAN's mean masses were 8% off for the electrons of 12 semiconductors and 13% off for the holes of nine, which were mostly too light."}, "notes": ["The layers lie in the bc plane.", "A carrier's mass is the harmonic mean over directions.", "The distance to the next band is the least at one k-point, among the states within 0.1 eV of the edge.", "Coordinates of k are in the reciprocal axes of the conventional cell.", "The remaining notes are on the crystal's structure and ground state.", "r²SCAN+rVV10 puts Cu's and Ag's filled d levels too high, so such a compound's gap is typically 0.6 to 1.1 eV too narrow, and can close."], "structure": {"cell": {"a": 8.744, "b": 11.975, "c": 13.778}, "sites": [["Cu", "4d", 0.0107, 0.1271, 0.25], ["Cu", "4d", 0.2049, 0.4247, 0.25], ["P", "8e", 0.0858, 0.1944, 0.1088], ["P", "8e", 0.1999, 0.0639, 0.0226], ["P", "8e", 0.2526, 0.1615, 0.6118], ["P", "8e", 0.477, 0.2423, 0.58], ["Se", "4c", 0.9074, 0.25, 0], ["Se", "8e", 0.4199, 0.0765, 0.1112], ["Br", "4d", 0.0838, 0.9267, 0.25], ["Br", "4d", 0.2684, 0.6227, 0.25]], "relaxed_in": "r²SCAN+rVV10", "starting_structure": "a measured one from the Crystallography Open Database"}, "values": {"electron_mass_mₑ": 0.82, "electron_masses_by_direction_mₑ": {"along a": 0.71, "along c": 0.71, "along b": 1.2}, "electron_mass_within_layers_mₑ": 0.88, "electron_density_of_states_mass_mₑ": 0.82, "effective_density_of_conduction_states_at_300_K_per_cm3": 1.9e+19, "conduction_bottom_at": "zone-boundary point k = (0.5, 0, 0)", "distance_to_the_next_conduction_band_eV": 0.01, "hole_mass_mₑ": 2.7, "hole_masses_by_direction_mₑ": {"along c": 1.2, "along a": 6.5, "along b": 7.1}, "hole_mass_within_layers_mₑ": 2.1, "hole_density_of_states_mass_mₑ": 2.7, "effective_density_of_valence_states_at_300_K_per_cm3": 1.1e+20, "valence_top_at": "Γ", "distance_to_the_next_valence_band_eV": 0.0}, "ground_state": {"method": "r²SCAN+rVV10", "program": "dft", "energy_above_hull_meV_per_atom": 0, "magnetic_order": "none"}, "run_times": {"this_property": ["r²SCAN+rVV10 single point with band energies, 6 runs (60 atoms, 8 k-points): from 21 s (bands at 16 k-points) to 4.5 min (bands at 320 k-points) on 16 vCPUs (AMD EPYC), summing to 15 min.", "BoltzTraP2, band interpolation and Boltzmann transport (60 atoms, 18 bands, 389 irreducible k-points): 11 s on 4 vCPUs (AMD EPYC).", "Together these used 3.9 vCPU-hours."]}}